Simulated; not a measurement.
{"formula": "Ca5Cu2In", "space_group": "I4/mcm", "property": "electric field gradients and quadrupole couplings", "method": {"name": "r²SCAN", "program": "dft", "known_error": "In our tests on 74 crystals, 83 quadrupole couplings of various elements lay typically 10% from the measured ones, and within 25% four times in five, though small ones can be far off."}, "notes": ["The gradients are for atoms at rest. Vzz is the tensor's principal value of largest size. A coupling is the size of eQVzz/h, for the isotope's tabulated quadrupole moment Q (Stone, IAEA, INDC(NDS)-0833, 2021). A site's number counts its element's sites in the structure's order.", "Spin–orbit coupling is left out, which can move the gradients at and beside In. In our tests it moved some heavy elements' by next to nothing, and Bi's in Bi₂Se₃ by over half."], "caution": "Some of these results are doubtful; see the notes after them.", "values": {"sites": {"Ca1": {"Vzz_1e21_V_per_m2": 0.38, "asymmetry": 0.0, "isotope": "43Ca", "quadrupole_coupling_size_MHz": 0.378, "highest_NQR_line_MHz": 0.081}, "Ca2": {"Vzz_1e21_V_per_m2": 1.2, "asymmetry": 0.05, "isotope": "43Ca", "quadrupole_coupling_size_MHz": 1.19, "highest_NQR_line_MHz": 0.254}, "Cu": {"Vzz_1e21_V_per_m2": -2.41, "asymmetry": 0.46, "Vzz_axis": "at right angles to c (towards a neighbouring Cu)", "isotope": "63Cu", "quadrupole_coupling_size_MHz": 12.8, "highest_NQR_line_MHz": 6.65}, "In": {"Vzz_1e21_V_per_m2": 1.21, "asymmetry": 0.0, "isotope": "115In", "quadrupole_coupling_size_MHz": 22.6, "highest_NQR_line_MHz": 3.76}}}, "structure": {"cell": {"a": 7.898, "c": 14.733}, "sites": [["Ca", "4c", 0, 0, 0], ["Ca", "16l", 0.1729, 0.6729, 0.1397], ["Cu", "8h", 0.3913, 0.8913, 0], ["In", "4a", 0, 0, 0.25]], "relaxed_in": "r²SCAN", "starting_structure": "a calculated one from the Alexandria database"}, "ground_state": {"method": "r²SCAN", "program": "dft", "energy_above_hull_meV_per_atom": 6, "magnetic_order": "none"}, "notes_on_the_results": {"notes": ["By Löwdin's projections, Cu's d orbitals hold 9.78 electrons, and dxy + dx²−y² − (dxz + dyz)/2 − dz² is +0.01, with z along the axis of Vzz. These counts move charge from anions to cations, so they compare only between sites with like neighbours, and to about 0.03 electron. A positive imbalance makes Vzz more positive, but uneven p orbitals, which aren't counted, often outweigh it.", "At Ca1, Ca2 and In, a coarser mesh of k-points may change the gradient by up to a quarter, or by 0.04 × 10²¹ V/m² where it is small."]}, "run_times": {"this_property": ["r²SCAN single point with electric field gradients (16 atoms, 432 k-points): 9 s on 16 vCPUs (AMD EPYC).", "r²SCAN single point with electric field gradients (16 atoms, 200 k-points): 40 s on 4 vCPUs (Intel Xeon).", "r²SCAN single point (16 atoms, 200 k-points): 66 s on 4 vCPUs (Intel Xeon).", "Together these used 9.5 vCPU-minutes."]}}